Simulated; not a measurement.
{"formula": "AgZnAsO4", "space_group": "I-4", "property": "piezoelectric response", "method": {"name": "r²SCAN, from the Berry phases and stresses of strained cells, the Born charges and the vibrations at Γ, at 0 K", "program": "dft", "known_error": "In our tests of r²SCAN on three crystals like wurtzite, d₃₃ was 2 to 20% from the measured one, and a soft crystal's coefficients, or those whose electrons' and atoms' parts largely cancel, can be much further off."}, "notes": ["The coefficients are the independent ones of one domain, in Voigt's notation, with x along a and y in the plane of a and b. e is for a held strain, and d for a free crystal. Both change sign in the inverted crystal.", "The remaining notes are on the crystal's structure and ground state.", "r²SCAN puts Cu's and Ag's filled d levels too high, so such a compound's gap is typically 0.8 to 1.5 eV too narrow, and can close."], "values": {"largest_longitudinal_e_C_per_m2": 0.65, "largest_longitudinal_d_pC_per_N": 19.8, "largest_shear_d_pC_per_N": 63.6, "size_of_hydrostatic_d_pC_per_N": 0.0, "largest_longitudinal_g_mV_m_per_N": 223, "largest_thickness_coupling_k2_percent": 7.4, "largest_shear_thickness_coupling_k2_percent": 22.5, "largest_clamped_film_e31f_C_per_m2": 1.0, "largest_harvesting_figure_GPa": 12.8, "e_C_per_m2": {"e14": -0.34, "e15": -0.3, "e31": -0.68, "e36": -0.44}, "d_pC_per_N": {"d14": -16.6, "d15": -14.4, "d31": -30.8, "d36": -15.9}, "elastic_constants_GPa": {"C11": 83.1, "C12": 61.8, "C13": 41.4, "C33": 38.9, "C44": 20.7, "C66": 22.9, "C16": 1.2}}, "structure": {"cell": {"a": 5.048, "c": 8.002}, "sites": [["Ag", "2a", 0, 0, 0], ["Zn", "2c", 0, 0.5, 0.25], ["As", "2b", 0, 0, 0.5], ["O", "8g", 0.1661, 0.2216, 0.3805]], "relaxed_in": "r²SCAN", "starting_structure": "a calculated one from the Alexandria database"}, "ground_state": {"method": "r²SCAN", "program": "dft", "energy_above_hull_meV_per_atom": 19, "magnetic_order": "none"}, "notes_on_the_results": {"notes": ["The longitudinal e is largest in size along (x, y, z) = (−0.29, 0.76, 0.58), at +0.65 C/m². Of that, −0.34 comes from the electrons with the atoms held, and +0.99 from the atoms' shifts.", "A plate's most nearly longitudinal thickness vibration has a coupling k² of up to 7.4%, with the plate's normal along (x, y, z) = (−0.24, 0.73, 0.64). Along it, the static permittivity with the cell held is 7.9, and the stiffness against stretching is 77 GPa. A shear thickness vibration's k² is up to 22.5%, with the normal along (x, y, z) = (0.35, 0.65, 0.68). Its motion is along (x, y, z) = (0.87, −0.47, −0.13), with an e of 0.61 C/m² in size and a stiffness at zero field of 18.0 GPa. The static permittivity along that normal is 7.9.", "In a film that its substrate holds in the plane, the transverse coefficient e₃₁,f, which is the charge on its faces for a stretch in the plane, is up to 1.00 C/m² in size, with the film's normal along (x, y, z) = (−0.28, 0.66, 0.70). With that normal, e₃₁,f is −1.00 C/m² for a stretch along (x, y, z) = (0.96, 0.18, 0.21), against −0.40 for one across that. Of the −1.00, +0.36 comes from the electrons with the atoms held, and −1.36 from the atoms' shifts. The harvesting figure e₃₁,f²/ε is up to 12.8 GPa, with the normal along (x, y, z) = (−0.28, 0.69, 0.67), where the film's relative permittivity is 8.8.", "In size, the largest longitudinal d is 19.8 pC/N, along (x, y, z) = (−0.20, 0.79, 0.58). The largest voltage coefficient g of a plate with electrodes on its faces, which is d over the free crystal's permittivity, both along its normal, is 223 mV m/N, along (x, y, z) = (−0.21, 0.84, 0.50). The largest shear coefficient of any cut is 63.6 pC/N in size, with the field along c, and the shear in the plane normal to the field. The crystal isn't polar, so an equal pressure on all sides gives no polarisation."]}, "run_times": {"this_property": ["r²SCAN DFPT Γ-point phonons, permittivity and Born charges with their ground state (7 atoms, 144 k-points, further k-points of its own for the field's response): 30 s on 16 vCPUs (AMD EPYC).", "r²SCAN single point with Berry-phase polarisation, 5 runs (7 atoms, 5×5×5 k-mesh): 8 to 12 s each on 4 vCPUs (AMD EPYC), summing to 47 s.", "Together these used 11 vCPU-minutes."]}}